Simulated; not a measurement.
{"formula": "Zr6Pd5Au", "space_group": "C2/m", "property": "orbital make-up of the electronic states", "method": {"name": "r²SCAN, with Löwdin's projections of the states", "program": "our DFT code", "known_error": "In our tests on 61 crystals, our DFT code and VASP agreed within 0.05 eV on a centre and 1 point on a share nine times in ten, but another choice of orbitals often changes a share by 10 to 60% of itself, and typically moves a centre by 0.1 eV, or by 0.3 for an early metal's d and 0.7 for a metal's p."}, "notes": ["Our DFT code projects the states on free atoms' orbitals, made orthogonal by Löwdin's method, and our own script averages over energy, so counts and shares are approximate.", "A shell's centre is the mean energy of the middle 80% of its filled states, over all its element's atoms, and its marks are the means around their 10% and 90% points. Its count includes its share of the bonds, so a formally empty shell has one too.", "Energies are from the Fermi level, and states are counted down to −12 eV, or −17 for Zr 4d. A shell may have gaps between its marks, so its centre is a mean and needn't be a level. Weight in a distant band can pull a mark far out, and the centre too.", "Densities of states are of both spins, and are converged to about 5%, except beside narrow peaks and in dips. Those at the Fermi level are averaged over about 0.1 eV, so beside a steep edge they take in its tail.", "The rest of the states lies in shells that aren't named, such as most elements' outer s, or in no orbital, as between the atoms. Most metals' empty p shells aren't projected on, so their neighbours' counts and shares take in part of that weight.", "These states are calculated without spin–orbit coupling, which would split Au 5d."], "structure": {"cell": {"a": 14.984, "b": 5.954, "c": 5.147, "beta": 105.01}, "sites": [["Zr", "4g", 0, 0.2484, 0], ["Zr", "8j", 0.1704, 0.2487, 0.723], ["Pd", "2c", 0, 0, 0.5], ["Pd", "4i", 0.164, 0, 0.2466], ["Pd", "4i", 0.3357, 0, 0.7529], ["Au", "2d", 0, 0.5, 0.5]], "relaxed_in": "r²SCAN", "starting_structure": "a calculated one from the Alexandria database"}, "values": {"filled_shells": {"Zr 4d": {"electrons_per_atom": 3.0, "centre_eV": -2.12, "lower_mark_eV": -5.0, "upper_mark_eV": -0.2}, "Pd 4d": {"electrons_per_atom": 9.2, "centre_eV": -3.7, "lower_mark_eV": -4.8, "upper_mark_eV": -2.4}, "Au 5d": {"electrons_per_atom": 9.5, "centre_eV": -5.49, "lower_mark_eV": -5.9, "upper_mark_eV": -3.6}}, "states_at_the_fermi_level_per_eV_per_atom": 0.87, "mean_states_per_eV_per_atom_in_ranges_from_the_fermi_level": {"−1.5 to 0 eV": 0.74, "−0.3 to 0 eV": 0.89, "0 to 0.3 eV": 0.9, "0 to 1.5 eV": 0.9}, "shares_at_the_fermi_level_percent": {"Zr 4d": 71, "Pd 4d": 13, "Au 5d": 1, "the rest": 14}, "states_at_the_fermi_level_per_eV_per_atom_of_its_element": {"Zr 4d": 1.23, "Pd 4d": 0.28, "Au 5d": 0.13}}, "ground_state": {"method": "r²SCAN", "program": "our DFT code", "energy_above_hull_meV_per_atom": 75, "magnetic_order": "none"}, "notes_on_the_results": {"notes": ["Within 1.5 eV of the Fermi level the density of states, per eV and atom and averaged over about 0.1 eV, is highest (1.04) at +0.80 eV. Within 1.5 eV of the Fermi level it is lowest (0.45) at the lower end of that range."]}, "run_times": {"this_property": ["Our DFT code, r²SCAN single point with density of states (12 atoms, 7×7×7 k-mesh, 1,872-point k-mesh for the density of states): 59 s on 16 vCPUs (AMD EPYC)."]}}